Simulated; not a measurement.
{"formula": "AlP", "space_group": "F-43m", "property": "a dopant's or impurity's charge states, levels and formation energy", "of": {"defect": "interstitial Li"}, "series": ["Guests between the atoms in AlP (F-43m)", "Li between the atoms in different crystals"], "results": {"r²SCAN": {"method": {"name": "r²SCAN supercell at one k-point, searched from several starting structures in PBEsol, corrected for its size, and set against HSE06's band edges, with the energies of the states that are stable or nearly so from a larger supercell of 128 atoms", "program": "VASP 6.6.1 for the supercells and the alignment of the band edges, and our DFT code for the host's permittivities, gap in HSE06 and competing phases, with our own scripts for the search, the relaxations and the size correction", "known_error": "As it's run here, against 10 measured levels of interstitials (all in Si or Ge), this method was 0.08 eV off on average, or 7% of the gap (18% at worst), where guessing mid-gap is 27% off. Any that it didn't find in the gap (2) count as at its edge. That passed our mark. The tests of the method as it's run here weren't blind: the calculation, and our rules for which values count, were refined after results on those cases had been seen, though nothing was fitted to them. Formation energies were checked only for 8 interstitial 3d metals in Si, and were 0.43 eV (16%) from measured ones on average, and mostly too low.", "formation_energies": "They are VASP's, all shifted by under 0.01 eV, which is our DFT code's difference from it on single points at a charge of +1, each with its own elements. That is because VASP's PAW files here are lighter."}, "values": {"host_band_gap_in_HSE06_eV": 2.28, "stable_charges": [1, 0], "transition_levels": [{"charges": "+1/0", "rests_on": "a hydrogen-like model with r²SCAN's band mass", "above_valence_band_eV": 2.23, "below_conduction_band_eV": 0.05, "kind": "shallow donor"}], "formation_energy_with_fermi_level_at_valence_band_top_eV": {"+1": -1.05, "0": 1.18}, "formation_energy_with_fermi_level_in_mid_gap_eV": 0.09, "growth_for_these_energies": {"favours_the_defect": "most", "chemical_potentials_from_elements_at_0_K_eV": {"Li": -0.73}, "in_equilibrium_with": ["elemental Al", "solid Li₃AlP₂ from our own calculations"]}}, "bader_charges": {"method": "Bader's partition of r²SCAN's density in our DFT code, on VASP's structures and spins, in units of e. They are usually much smaller than formal charges.", "by_the_cell's_charge": {"+1": {"guest": 0.86, "nearest_neighbours": [{"element": "Al", "count": 6, "mean_charge": 2.2, "in_the_perfect_crystal": 2.21}, {"element": "P", "count": 4, "mean_charge": -2.25, "in_the_perfect_crystal": -2.21}]}}}, "second_code": {"method": "Our DFT code repeated the stable states in r²SCAN as single points on VASP's structures and spins, with its own PAW files and its own energies of the elements. It then searched each for a lower electronic state, with the spin free and the atoms held. The structures, the band edges, any change in a larger supercell and any hydrogen-like estimate are taken from the first calculation, so those aren't checked.", "formation_energy_from_the_elements_in_mid_gap": {"VASP_eV": -0.65, "dft_eV": -0.65, "difference_as_percent": 0.2}, "search_by_charge": {"+1": "It found no state more than 0.05 eV lower."}}}, "HSE06": {"method": {"name": "HSE06 supercell at one k-point, with the atoms relaxed from where r²SCAN left them after a search in PBEsol, and corrected for its size, with r²SCAN's changes of energy in a larger supercell of 128 atoms", "program": "Our DFT code, after the semilocal runs in VASP 6.6.1, with our own scripts for the search, the relaxations and the size correction", "known_error": "As it's run here, against 9 measured levels of interstitials (all in Si or Ge), this method was 0.13 eV off on average, or 12% of the gap (28% at worst), where guessing mid-gap is 26% off. Any that it didn't find in the gap (2) count as at its edge. That missed our pass mark, since it lacked over a fifth of the levels. It gave no value for 1 more. The tests of the method as it's run here weren't blind: the calculation, and our rules for which values count, were refined after results on those cases had been seen, though nothing was fitted to them."}, "values": {"host_band_gap_eV": 2.28, "stable_charges": [1, 0], "transition_levels": [{"charges": "+1/0", "rests_on": "a hydrogen-like model with r²SCAN's band mass", "above_valence_band_eV": 2.23, "below_conduction_band_eV": 0.05, "kind": "shallow donor"}]}}, "DD-RSH-CAM": {"method": {"name": "DD-RSH-CAM supercell at one k-point, with the atoms relaxed from where r²SCAN left them after a search in PBEsol, and corrected for its size, with r²SCAN's changes of energy in a larger supercell of 128 atoms", "program": "Our DFT code, after the semilocal runs in VASP 6.6.1, with our own scripts for the search, the relaxations and the size correction", "known_error": "As it's run here, against 9 measured levels of interstitials (all in Si or Ge), this method was 0.23 eV off on average, or 20% of the gap (54% at worst), and mostly too high, where guessing mid-gap is 26% off. Any that it didn't find in the gap (2) count as at its edge. That missed our pass mark, since it lacked over a fifth of the levels. It gave no value for 1 more. The tests of the method as it's run here weren't blind: the calculation, and our rules for which values count, were refined after results on those cases had been seen, though nothing was fitted to them."}, "values": {"host_band_gap_eV": 2.49, "stable_charges": [1, 0], "transition_levels": [{"charges": "+1/0", "rests_on": "a hydrogen-like model with r²SCAN's band mass", "above_valence_band_eV": 2.44, "below_conduction_band_eV": 0.05, "kind": "shallow donor"}]}}}, "agreement": "The functionals r²SCAN, HSE06 and DD-RSH-CAM agree that this defect can turn positive (a donor level), and that it is stable at a charge of +1 and 0. A level counts here however deep it is, and needn't dope the crystal. The one level that can be compared is (+1/0): r²SCAN, HSE06 and DD-RSH-CAM make it shallow by the same hydrogen-like model, and differ by under 1% of the gap. These results aren't independent: the hybrids start from r²SCAN's structures and spins, or from each other's, and try no other charge, and r²SCAN takes HSE06's band edges.", "formation_energy_from_the_elements_in_mid_gap": {"about": "The guest comes from its element at 0 K, and any atom that it replaces returns to its own, so no compound limits their chemical potentials. The Fermi level is in the middle of HSE06's gap, and each method has its own lowest charge there. The elements have r²SCAN's structures and magnetic orders in each method, but for weak moments and moves worth under 0.05 eV, and any change that r²SCAN found in a larger supercell is added in each. Unless it's noted otherwise, the r²SCAN and rev-vdW-DF2 values are VASP's, shifted by our DFT code's difference from it on single points in r²SCAN. The HSE06 value comes from the same code and supercells as its levels, with no dispersion forces. The rev-vdW-DF2 value comes from single points in VASP on r²SCAN's structures and spins, at each charge within 0.5 eV of the lowest in r²SCAN. HSE06's and rev-vdW-DF2's formation energies haven't been checked against measurements.", "r²SCAN": {"program": "VASP, shifted towards our DFT code", "charge": 1, "energy_eV": -0.65}, "HSE06": {"program": "our DFT code", "charge": 1, "energy_eV": -0.61, "by_charge_with_fermi_level_at_valence_band_top_eV": {"+1": -1.76}}, "rev-vdW-DF2": {"program": "VASP, shifted towards our DFT code", "charge": 1, "energy_eV": -0.55}, "agreement": {"on_the_sign": "they agree", "spread_eV": 0.1, "spread_as_percent_of_the_mean_size": 17}}, "explaining_quantities": {"about": "These are for the first supercell, and the charges that came out stable, except those whose energy is only an estimate. Each functional relaxes from the last one's structure, and stops once it's predicted to gain under 8 meV more (16 in r²SCAN, after its first step), so distances may be a few hundredths of an Å off its own minimum, or still the last one's. One k-point can split bonds that should be equal, by as much as 6% for a soft centre in a narrow gap, and so a splitting of that size doesn't show a real distortion. A guest's move off its site may be false too. Orbitals are Kohn–Sham ones at the supercell's one k-point, which misses the band edges, and count from that functional's own valence-band top with no correction for the cell's charge, so they aren't transition levels. The nearest atoms needn't all be bonded.", "host_band_edges_on_r²SCAN's_structure_with_the_mean_potentials_aligned": {"r²SCAN": {"valence_band_top_eV": 0.0, "conduction_band_bottom_eV": 1.93}, "HSE06": {"valence_band_top_eV": -0.3, "conduction_band_bottom_eV": 1.98}}, "host_static_permittivity_in_r²SCAN_principal_values": [9.5, 9.5, 9.5], "r²SCAN": {"moments_and_shares": "within VASP's atomic spheres", "by_charge": {"+1": {"no_atom_moved_in_this_functional": true, "nearest_atoms_Å": {"P": [2.38, 2.38, 2.4, 2.4], "Al": [2.8, 2.8, 2.8, 2.81, 2.81, 2.81]}, "largest_move_of_a_host_atom_Å": 0.07, "the_cell's_moment_μB": 0, "highest_filled_orbital": {"eV": -0.14, "percent_on_the_guest": 0}, "lowest_empty_orbital": {"eV": 2.42, "percent_on_the_guest": 3}}}}, "HSE06": {"moments_and_shares": "Hirshfeld's and Voronoi's, in our DFT code", "by_charge": {"+1": {"no_atom_moved_in_this_functional": true, "nearest_atoms_Å": {"P": [2.38, 2.38, 2.4, 2.4], "Al": [2.8, 2.8, 2.8, 2.81, 2.81, 2.81]}, "largest_move_of_a_host_atom_Å": 0.07, "the_cell's_moment_μB": 0, "highest_filled_orbital": {"eV": -0.18, "percent_on_the_guest": 0}, "lowest_empty_orbital": {"eV": 2.8, "percent_on_the_guest": 2}}}}, "DD-RSH-CAM": {"moments_and_shares": "Hirshfeld's and Voronoi's, in our DFT code", "by_charge": {"+1": {"no_atom_moved_in_this_functional": true, "nearest_atoms_Å": {"P": [2.38, 2.38, 2.4, 2.4], "Al": [2.8, 2.8, 2.8, 2.81, 2.81, 2.81]}, "largest_move_of_a_host_atom_Å": 0.07, "the_cell's_moment_μB": 0, "highest_filled_orbital": {"eV": -0.19, "percent_on_the_guest": 0}, "lowest_empty_orbital": {"eV": 3.0, "percent_on_the_guest": 2}}}}}, "structure": {"host": {"relaxed_in": "r²SCAN", "relaxed_by": "our DFT code", "cell": {"a": 5.478}, "sites": [["Al", "4a", 0, 0, 0], ["P", "4c", 0.25, 0.25, 0.25]], "starting_structure": "a measured one from the Crystallography Open Database"}, "defect_in_r²SCAN": {"supercell_vectors_Å": [[-8.218, 0.0, 8.218], [0.0, 8.218, 8.218], [-8.218, 8.218, 0.0]], "the_16_nearest_atoms_from_the_guest_by_charge_Å": {"+1": [["P", 1.37, 1.37, -1.38], ["P", -1.38, 1.37, 1.37], ["P", 1.38, -1.39, 1.38], ["P", -1.39, -1.39, -1.38], ["Al", 2.8, -0.01, 0.0], ["Al", 0.0, 2.8, 0.0], ["Al", 0.0, -0.01, 2.8], ["Al", -0.01, -0.01, -2.81], ["Al", -2.81, -0.01, -0.01], ["Al", 0.0, -2.81, 0.0], ["P", 1.38, 4.11, 1.38], ["P", 4.11, 1.37, 1.38], ["P", 4.11, -1.38, -1.38], ["P", 1.38, 1.37, 4.12], ["P", -1.38, -1.38, 4.12], ["P", 1.38, -1.38, -4.12]]}}}, "notes": {"on all the methods": ["Charges from +1 to −1 were calculated, in a supercell of 54 atoms whose images lie 11.6 Å apart. There, at one mean-value k-point, away from Γ, VASP relaxed 33 defect structures with PBEsol, and then, with r²SCAN, the best at each charge that the defect held. A relaxation stops, often at its first step in the second functional, once it is predicted to gain under 4 meV more in the first or 8 meV in the second (16 after its first step), and that gain is counted. One that runs out of steps may have up to 50 meV left. The size correction (after Kumagai and Oba) uses a static permittivity of 9.5. Of the structures in PBEsol, 24 began from random places, at a charge of +1. An earlier best structure at each such charge was also relaxed further in PBEsol, towards a tolerance of 0.2 meV. Where PBEsol left other forms near the best there, the lowest few were relaxed in r²SCAN too. That stage found no clearly lower state that is counted.", "At a charge of +1, it has 4 P at 2.39 Å and 6 Al at 2.81 Å.", "Only its likeliest places and some random ones were calculated, so a lower one may have been missed.", "A guest that takes a host atom's site, and leaves that atom between the others, can count as this defect too, but the search often misses such forms. The values aren't compared with those of the two as separate defects, which may cost less.", "Only the nearest neighbours are listed, so longer bonds may be left out.", "Every value leaves out spin–orbit coupling, which in r²SCAN narrows the host's gap by 0.02 eV (1%).", "The host was relaxed with its symmetry kept. On a coarser k-mesh that both codes took, VASP's gap with the supercell's PAW files differs from our DFT code's in HSE06 by +0.004 eV (+0.2%), and in DD-RSH-CAM by +0.014 eV (+0.6%).", "DD-RSH-CAM's share of exact exchange comes from the electronic permittivity in r²SCAN, and wasn't made self-consistent. Fitted to the screening in the random-phase approximation on r²SCAN's bands, its inverse range is 1.23 Å⁻¹.", "The search can still miss a lower structure. In 91 settled defects of a random sample, twelve further random starting structures at each charge that they held lowered the least energy at some Fermi level by over 0.1 eV in 11, in r²SCAN's first supercell. The median of those falls was 0.4 eV (17% of the gap), and the largest 1.9 eV. Counting unstable charges too, 27 of 424 states fell by over 0.1 eV. This record's search had one more round than was tested there, and how often that still misses a structure wasn't measured.", "To scale any error here, 0.1 eV is 4.4% of this crystal's gap in HSE06. The tests and other runs of ours that the methods' notes cite mostly used earlier builds of the programs."], "on r²SCAN": ["Aligned by the mean electrostatic potential, HSE06's valence-band top lies 0.30 eV below r²SCAN's, and its conduction-band bottom 0.05 eV above r²SCAN's, whose gap is 1.93 eV with the supercell's settings. Unless it is said below, a deep level stays put while those edges move, so its depth changes by that edge's shift.", "With r²SCAN, VASP also relaxed the states that are stable or nearly so in a larger supercell, of 128 atoms whose images lie 15.5 Å apart, and corrected them likewise. That changed their energies by −0.01 eV at +1. The results include those changes, while the structures are the first cell's. Any other charge takes the change of the nearest one that was repeated. Counting from the valence-band top, the first cell alone gave (+1/0) shallow, about 0.05 eV from the conduction-band bottom by a hydrogen-like model.", "The level (+1/0) is shallow: no deeper state of its electron was found by a search that began in PBEsol, and a hydrogen-like model with a calculated band mass of 0.33 free-electron masses binds it by roughly 0.05 eV.", "From its element at 0 K, whatever else that would form, it costs 0.73 eV less.", "With the Fermi level less than 1.05 eV above the valence-band top its energy is below zero, so it would form until it had pushed the Fermi level back.", "The chemical potentials rest on energies at 0 K in r²SCAN, by our DFT code, of the elements, the host and any competing phases, each relaxed within its symmetry and searched for lower magnetic states in small cells. Those phases were picked from lists of known and predicted crystals by earlier calculations and learned potentials' estimates, so one may have been missed. Unmeasured cells that seem to be only the host with a little of the guest weren't counted.", "The potentials depend on a compound of which our lists have no measured structure. If it isn't really so stable, the defect would usually cost less."], "on HSE06": ["Our DFT code then relaxed the perfect cell and two of the defect's structures in HSE06, on the same lattice. The perfect cell's atoms hardly moved. The valence-band top is the perfect cell's highest level, moved by HSE06's step from its k-point to the true top, and the gap of 2.3 eV is HSE06's by our DFT code.", "At each structure's end our DFT code searched for a lower electronic state, with the net spin free. The atoms were held in that search, so it can miss a state that is lower only once they have moved. For the states that count it found none more than 0.03 eV lower.", "With r²SCAN, VASP also relaxed the states that are stable or nearly so in a larger supercell, of 128 atoms whose images lie 15.5 Å apart, and corrected them likewise. That changed their energies by −0.01 eV at +1. HSE06 wasn't run in that cell, and its energies at those charges are given the same changes. Any other charge takes the change of the nearest one that was repeated.", "As the Fermi level rises through the gap, the defect's charge goes from +1 to 0. (+1/0) is shallow: no deeper state of its electron was found, and a hydrogen-like model with a calculated band mass of 0.33 free-electron masses binds it by roughly 0.05 eV. No negative state was found to be stable in the gap.", "Counting from the valence-band top, the study from r²SCAN's energies, in the same gap, has (+1/0) shallow, about 0.05 eV from the conduction-band bottom by a hydrogen-like model.", "In HSE06 some of the charge is in a band at a charge of 0, so that state is left out.", "The defect's own relaxation in HSE06 gained 0.00 eV at +1.", "These further numbers aren't settled. A state at a charge of 0 isn't counted, since some of the charge is in a band. If it is counted, then by HSE06's own states, at +1 and 0, (+1/0) lies 0.22 eV inside the conduction band. The energy of so spread an electron depends on the cell. At its one k-point, the perfect crystal's lowest empty level lies 0.61 eV above the conduction-band bottom, and the electron gains up to 0.12 eV by exchange with itself.", "A shallow level's depth isn't the hybrid's own, since the model takes the mass and permittivity that the study in r²SCAN used."], "on DD-RSH-CAM": ["Our DFT code then relaxed the perfect cell and two of the defect's structures in DD-RSH-CAM, on the same lattice. The perfect cell's atoms hardly moved. The valence-band top is the perfect cell's highest level, moved by DD-RSH-CAM's step from its k-point to the true top, and the gap of 2.5 eV is DD-RSH-CAM's by our DFT code. DD-RSH-CAM's share of exact exchange falls from 100% at short range to 14% at long range, which is the inverse of the crystal's electronic permittivity, and is half way between at 0.4 Å.", "At each structure's end our DFT code searched for a lower electronic state, with the net spin free. The atoms were held in that search, so it can miss a state that is lower only once they have moved. For the states that count it found none more than 0.03 eV lower.", "With r²SCAN, VASP also relaxed the states that are stable or nearly so in a larger supercell, of 128 atoms whose images lie 15.5 Å apart, and corrected them likewise. That changed their energies by −0.01 eV at +1. DD-RSH-CAM wasn't run in that cell, and its energies at those charges are given the same changes. Any other charge takes the change of the nearest one that was repeated.", "As the Fermi level rises through the gap, the defect's charge goes from +1 to 0. (+1/0) is shallow: no deeper state of its electron was found, and a hydrogen-like model with a calculated band mass of 0.33 free-electron masses binds it by roughly 0.05 eV. No negative state was found to be stable in the gap.", "Counting from the valence-band top, the study from r²SCAN's energies, in HSE06's gap of 2.3 eV, has (+1/0) shallow, about 0.05 eV from the conduction-band bottom by a hydrogen-like model.", "In DD-RSH-CAM some of the charge is in a band at a charge of 0, so that state is left out.", "The defect's own relaxation in DD-RSH-CAM gained 0.00 eV at +1.", "These further numbers aren't settled. A state at a charge of 0 isn't counted, since some of the charge is in a band. If it is counted, then by DD-RSH-CAM's own states, at +1 and 0, (+1/0) lies 0.09 eV inside the conduction band. The energy of so spread an electron depends on the cell. At its one k-point, the perfect crystal's lowest empty level lies 0.60 eV above the conduction-band bottom, and the electron gains up to 0.24 eV by exchange with itself.", "A shallow level's depth isn't the hybrid's own, since the model takes the mass and permittivity that the study in r²SCAN used."]}, "run_times": ["HSE06 single point, with a search for lower states, in our DFT code (54 atoms): 75 s on 8 vCPUs (AMD EPYC).", "HSE06 relaxation, with a search for lower states, in our DFT code, 3 runs (54 to 55 atoms): 36 to 290 s each on 8 vCPUs (AMD EPYC, Intel Xeon).", "HSE06 band edges of the host in our DFT code (2 atoms): 4 s on 16 vCPUs (AMD EPYC).", "DD-RSH-CAM single point, with a search for lower states, in our DFT code (54 atoms): 95 s on 8 vCPUs (AMD EPYC).", "DD-RSH-CAM relaxation, with a search for lower states, in our DFT code, 3 runs (54 to 55 atoms): 46 to 207 s each on 8 vCPUs (AMD EPYC, Intel Xeon).", "DD-RSH-CAM band edges of the host in our DFT code (2 atoms): 5 s on 16 vCPUs (AMD EPYC).", "HSE06 single point of a reference in our DFT code (1 atoms): 7 s on 8 vCPUs (AMD EPYC).", "r²SCAN single point, with a search for lower states, in our DFT code, 2 runs (54 to 55 atoms): 22 to 24 s each on 8 vCPUs (AMD EPYC, Intel Xeon).", "r²SCAN single point of a reference in our DFT code (1 atoms): 3 s on 8 vCPUs (AMD EPYC)."]}